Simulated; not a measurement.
{"formula": "WSe2", "space_group": "R3m", "property": "point defect", "of": {"defect": "Se vacancy", "site": ["Se", "3a", 0, 0, 0.2491]}, "method": {"name": "DD-RSH-CAM supercell at one k-point, with the atoms held where r²SCAN+rVV10 left them after a search in PBEsol, and corrected for its size", "program": "VASP 6.6.1, with our DFT code for the band gap and the permittivities, and pydefect 0.10.1 for the correction", "known_error": "Seven anion vacancies' levels were 0.2 eV from measured ones on average."}, "notes": ["Charges from +2 to −2 were calculated, in a supercell of 48 atoms whose images lie 10.1 Å apart. There, at one mean-value k-point, away from Γ, VASP relaxed eleven defect structures with PBEsol, and then, with r²SCAN+rVV10, the best at each charge that the defect held. A relaxation stops, often at its first step in the second functional, once it is predicted to gain under 4 meV more in the first or 8 meV in the second, and that gain is counted. One that runs out of steps may have up to 50 meV left. The size correction (after Kumagai and Oba) uses a static permittivity of 6.3 to 14.6 by axis. Of two sites it is on the one that is lowest at a charge of +2, by 0.01 eV in PBEsol. Its other charges were started only there, and on another site its levels may differ.", "The remaining notes are on the crystal's structure and ground state.", "The gap in r²SCAN+rVV10 is typically 20 to 30% too narrow, by our tests.", "With spin–orbit coupling a gap in r²SCAN+rVV10 is usually too narrow, so it needn't be nearer the real one than the gap without."], "values": {"host_band_gap_eV": 1.54, "stable_charges": [0, -1], "transition_levels": [{"charges": "0/-1", "above_valence_band_eV": 1.14, "below_conduction_band_eV": 0.4}]}, "structure": {"cell": {"a": 3.302, "c": 19.741}, "sites": [["W", "3a", 0, 0, 0], ["Se", "3a", 0, 0, 0.2491], ["Se", "3a", 0, 0, 0.4177]], "relaxed_in": "r²SCAN+rVV10", "starting_structure": "a calculated one from the Alexandria database"}, "ground_state": {"method": "r²SCAN+rVV10", "program": "our DFT code", "energy_above_hull_meV_per_atom": 0, "magnetic_order": "none"}, "notes_on_the_results": {"notes": ["VASP then ran DD-RSH-CAM on three of the defect's structures and on the perfect cell, with the atoms held. Those are the states that were stable in r²SCAN or might become so, and the hybrid hasn't tested any other charge. The valence-band top is the perfect cell's highest level, moved by r²SCAN's step from its k-point to the true top, and the gap of 1.5 eV is DD-RSH-CAM's by our DFT code. These values leave out spin–orbit coupling, which narrows the ground state's gap by 0.15 eV. DD-RSH-CAM's share of exact exchange falls from 100% at short range to 9% at long range, which is the inverse of the crystal's electronic permittivity, and is half way between at 0.4 Å. Where a band edge is made of d levels whose shell isn't full, DD-RSH-CAM's gap can be far too wide: by 1 to 3 eV in the monoxides from MnO to NiO (Liu et al., 2020, J. Phys.: Condens. Matter 32, 015502). In our tests it is 0.7 eV too wide in TiO₂, whose shell is empty, and in LiCoO₂, whose cobalt has no moment, it is 6.5 eV where HSE06 gives 4.2.", "As the Fermi level rises through the gap, the defect's charge goes from 0 to −1. (0/−1) lies 1.14 eV above the valence-band top and 0.40 eV below the conduction-band bottom. No positive state was found to be stable in the gap.", "Counting from the valence-band top, the study from r²SCAN+rVV10's energies, in HSE06's gap of 1.5 eV, has (0/−1) at 1.10 eV. That puts (0/−1) 0.44 eV below HSE06's conduction-band bottom.", "At a charge of 0, its 3 nearest W (at first 2.53 Å away) move about 0.05 Å inwards. At a charge of −1, with one unpaired electron and 48% of the atoms' spin on one W, its 3 nearest W (at first 2.53 Å away) move by under 0.05 Å on average."]}, "run_times": {"this_property": ["Our DFT code, r²SCAN DFPT permittivity and Born charges with their ground state (3 atoms, 256 k-points, further k-points of its own for the field's response): 20 s on 4 vCPUs (AMD EPYC).", "Our DFT code, RPA@r²SCAN dielectric matrix at one q-point with its ground state (3 atoms, 16 k-points, 558 empty bands, 150 eV screening cutoff): 12 s on 4 vCPUs (Intel Xeon).", "Our DFT code, DD-RSH-CAM single point (3 atoms, 256 k-points): 24 s on 16 vCPUs (Intel Xeon).", "Our DFT code, DD-RSH-CAM's screened stand-in single point with band energies (3 atoms, 256 k-points, bands at 4 k-points): 30 s on 16 vCPUs (AMD EPYC).", "Our DFT code, r²SCAN single point, 2 runs (3 atoms): 5 s (196 k-points) and 8 s (722 k-points) on 4 vCPUs (AMD EPYC).", "Our DFT code, r²SCAN single point with band energies, 4 runs (3 atoms): from 5 s (196 k-points, bands at 26 k-points) to 8 s (196 k-points, bands at 112 k-points) on 4 vCPUs (AMD EPYC), summing to 24 s.", "Our DFT code, HSE06 single point with band energies (3 atoms, 256 k-points, bands at 4 k-points): 21 s on 16 vCPUs (AMD EPYC).", "Our DFT code, r²SCAN DFPT Γ-point phonons, permittivity and Born charges with their ground state (3 atoms, 256 k-points, further k-points of its own for the field's response): 15 s on 4 vCPUs (AMD EPYC).", "pydefect, finite-size charge corrections, 13 runs: 2 to 4 s each on 4 vCPUs, summing to 38 s.", "Its runs, timed or not, include those on the perfect crystal, and the semilocal search for the defect's structures."]}}